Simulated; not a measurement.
{"formula": "TiTa2Nb2", "space_group": "C2/m", "property": "electric field gradients and quadrupole couplings", "method": {"name": "r²SCAN", "program": "dft", "known_error": "In our tests on 74 crystals, 83 quadrupole couplings of various elements lay typically 10% from the measured ones, and within 25% four times in five, though small ones can be far off."}, "notes": ["The gradients are for atoms at rest. Vzz is the tensor's principal value of largest size. A coupling is the size of eQVzz/h, for the isotope's tabulated quadrupole moment Q (Stone, IAEA, INDC(NDS)-0833, 2021).", "Spin–orbit coupling is left out, which can move the gradients at and beside Ta. In our tests it moved some heavy elements' by next to nothing, and Bi's in Bi₂Se₃ by over half."], "caution": "Some of these results are doubtful; see the notes after them.", "values": {"sites": {"Ti": {"Vzz_1e21_V_per_m2": 0.72, "asymmetry": 0.34, "isotope": "49Ti", "quadrupole_coupling_size_MHz": 4.28, "highest_NQR_line_MHz": 0.907}, "Ta": {"Vzz_1e21_V_per_m2": 2.4, "asymmetry": 0.48, "isotope": "181Ta", "quadrupole_coupling_size_MHz": 184, "highest_NQR_line_MHz": 38.5}, "Nb": {"Vzz_1e21_V_per_m2": 0.45, "asymmetry": 0.71, "Vzz_axis": "along b", "isotope": "93Nb", "quadrupole_coupling_size_MHz": 3.47, "highest_NQR_line_MHz": 0.554}}}, "structure": {"cell": {"a": 13.615, "b": 4.642, "c": 2.851, "beta": 98.08}, "sites": [["Ti", "2a", 0, 0, 0], ["Ta", "4i", 0.2001, 0, 0.7699], ["Nb", "4i", 0.4013, 0, 0.5837]], "relaxed_in": "r²SCAN", "starting_structure": "a calculated one from the Alexandria database"}, "ground_state": {"method": "r²SCAN", "program": "dft", "energy_above_hull_meV_per_atom": 29, "magnetic_order": "none"}, "notes_on_the_results": {"notes": ["At Nb, a coarser mesh of k-points changes the gradient by 14%.", "By Löwdin's projections, Nb's d orbitals hold 4.50 electrons, and dxy + dx²−y² − (dxz + dyz)/2 − dz² is −0.02, with z along the axis of Vzz. These counts move charge from anions to cations, so they compare only between sites with like neighbours, and to about 0.03 electron. A positive imbalance makes Vzz more positive, but uneven p orbitals, which aren't counted, often outweigh it.", "At Ti and Ta, a coarser mesh of k-points may change the gradient by up to a quarter, or by 0.04 × 10²¹ V/m² where it is small."]}, "run_times": {"this_property": ["r²SCAN single point with electric field gradients, 2 runs (5 atoms): 13 s (2,304 k-points) and 24 s (4,600 k-points) on 16 vCPUs (AMD EPYC).", "r²SCAN single point (5 atoms, 1,008 k-points): 27 s on 4 vCPUs (AMD EPYC).", "Together these used 12 vCPU-minutes."]}}